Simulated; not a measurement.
{"material": "amorphous SiO₂/largely crystalline HfO₂ with an oxide layer of Pm, at 10.9×10¹⁴ cations/cm²", "family": "thinner and thicker dipole layers between amorphous silica and largely crystalline hafnia", "design": {"dopant": "Pm", "codopant": null, "share": 50, "cations": 12}, "added_cations_1e14_per_cm2": {"Pm": 10.88}, "method": "Learned potentials made this structure. NEP89 quenched the two films, and PET-MAD relaxed them, and then, with every mass set to 25 u, melted the middle of the stack at 5000 K, held it at 3200 K for 4.5 ps, cooled it to 1400 K in 9 ps and then to 100 K, and relaxed it. r²SCAN in our DFT code at 500 eV (PAW, Γ point, dipole correction) then relaxed it for up to 12 steps, towards 0.12 eV/Å. Atoms tagged 0 stayed where the potentials put them, and those tagged 2 moved as one body. The undoped stacks' and crystalline oxides' values were calculated beforehand in our DFT code, with the same PAW files. A threshold shift is the vacuum step of a blank, which is the same stack with a layer of HfO₂, less this stack's. The learned potential is poor for open 4f shells, so it melted La in place of Pm, and only the DFT relaxation tells the two apart. There Pm is trivalent, with its 4f electrons held in the core, so their levels are left out of the gap. The blank's layer has as many cations as this one. What HSE06 adds to the blank is taken from a blank with eight. No cell was tested for whether bonds still join the silica to the hafnia.", "check_against_measurements": "At this dose the method failed its check. With La, Al and Y, mean shifts from the blank were 0.37 V off, where predicting no shift gives 0.29, though the three came out in the measured order. From the stack with no layer, which wasn't the check's zero, they were 0.20 V off. The measured values were interpolated or scaled from other doses, and the other elements and quantities are unchecked at this one. No measured shift was compared for Pm.", "limits": "There is no silicon channel, gate metal or fixed charge, and the layer was put at the interface by hand. The potentials have no explicit long-range electrostatics. PET-MAD's energies favour large dipoles more than r²SCAN's do, so it probably exaggerates differences between layers. The slab's free faces can set its gap. The melt's height is fixed by an assumed volume for each oxide, which the added thickness mostly repeats.", "note": "This is one small glass. Its step scatters from glass to glass by 0.6 to 1.2 V, depending on the layer, so only the mean of many is a prediction. A state's shares are as our DFT code divides it among the atoms, and another division would give other shares.", "caution": "Some of these results are doubtful; see the notes after them.", "zero_of_the_shifts": "The blank only adds HfO₂ to HfO₂, which should shift nothing, yet its vacuum step lies 0.41 ± 0.05 V from that of the stack with no layer, for an unknown cause. So the zero of these shifts is unsure by about that much, and those from the blank were mostly more negative than the measured ones.", "threshold_shift_of_all_cells_V": {"mean": -0.833, "standard_error": 0.078, "cells": 128, "mean_from_the_stack_with_no_layer": -0.423}, "r2SCAN": {"vacuum_step_hafnia_less_silica_eV": -1.029, "slab_gap_eV": 4.286, "highest_filled_state_shares": {"Si": 0.0, "O": 0.95, "Hf": 0.04, "Pm": 0.01}, "lowest_empty_state_shares": {"Si": 0.02, "O": 0.53, "Hf": 0.21, "Pm": 0.24}, "threshold_shift_V": -0.658, "largest_force_left_eV_per_angstrom": 0.601, "dopants": {"Pm": {"effective_coordination_number": 5.59, "oxygen_bond_angstrom": 2.347, "share_of_its_oxygens_on_Si": 0.4, "share_of_its_oxygens_on_Hf": 0.52}}, "Si_O_Si_bridges": 41, "oxygens_on_one_Si": 14, "O_O_bonds": 0}, "structure_from_the_learned_potentials": {"cell_angstrom": [10.5, 10.5, 31.0], "elements": "Si O Si O O O O O O Si O O O O Si Si O Si O Si O O O O Si O Si Si O O Si O O Si Si Si O O O Si O Si O O O Si Si Si Si O O O O O O O O O O O Si Si O O Si O O Si O O O O Hf O O O O O O O O O O O Hf Hf Hf O Hf O O O O O Hf Hf O O Hf O Hf O O O Hf O O O O Hf Hf O O Hf O O O O Hf Hf O O Hf Hf O O Hf O O Hf O O O Hf Hf O O O Hf O Hf O Hf O O Pm O Pm O Pm Pm O Pm O O O O O O Pm O Pm Pm Pm O O O O O O Pm Pm O Pm", "tags": "111010101100101011100001100001100000100110101101111001101110001000011100111121222112111212221112212122221211222122212111211211122111122112212222111111111111111111111111111111", "positions_angstrom": [[4.317, 9.762, 11.744], [0.042, 1.352, 10.796], [5.656, 6.202, 13.636], [9.895, 1.526, 6.347], [5.933, 10.037, 11.784], [2.95, 8.216, 5.625], [5.645, 6.576, 12.018], [3.954, 6.67, 9.05], [2.61, 1.95, 15.252], [10.297, 1.992, 12.311], [7.539, 0.433, 5.578], [5.524, 9.154, 5.55], [1.545, 7.865, 11.95], [8.316, 4.594, 7.99], [7.484, 9.581, 11.618], [4.426, 3.384, 8.873], [3.834, 2.727, 12.766], [7.27, 4.324, 9.219], [2.162, 2.603, 10.466], [0.412, 2.685, 6.89], [1.203, 8.597, 7.536], [1.874, 0.763, 8.514], [1.94, 2.366, 6.474], [7.348, 5.693, 10.132], [6.654, 6.943, 10.795], [10.326, 4.081, 6.325], [7.068, 9.426, 6.02], [8.041, 10.284, 8.62], [0.317, 2.795, 8.519], [3.873, 8.809, 10.52], [1.305, 0.987, 14.939], [9.375, 7.399, 7.57], [2.1, 6.208, 7.119], [9.219, 7.242, 5.953], [4.06, 9.236, 6.279], [2.875, 1.327, 7.324], [1.857, 9.993, 15.197], [3.12, 4.274, 8.544], [8.546, 5.795, 5.628], [0.238, 4.994, 13.006], [8.342, 9.857, 12.925], [1.636, 7.568, 6.346], [7.737, 7.937, 11.522], [5.764, 4.244, 8.519], [7.498, 3.176, 10.303], [3.471, 2.218, 11.308], [8.265, 1.59, 6.455], [4.529, 8.137, 9.218], [0.776, 7.01, 10.843], [4.666, 2.919, 10.421], [7.849, 10.247, 10.199], [0.289, 7.352, 5.42], [3.415, 0.221, 6.28], [10.289, 6.055, 11.805], [3.936, 9.338, 13.236], [9.588, 9.929, 8.284], [6.068, 7.905, 9.643], [3.597, 0.63, 11.305], [8.788, 2.061, 12.876], [7.849, 1.303, 8.034], [10.303, 8.498, 8.334], [2.657, 5.803, 8.594], [1.578, 6.034, 9.798], [7.112, 9.356, 7.652], [8.732, 4.411, 6.446], [4.313, 8.902, 7.831], [8.168, 8.371, 5.419], [1.056, 1.803, 9.573], [0.653, 1.122, 13.432], [10.423, 8.01, 9.876], [4.19, 2.051, 7.97], [7.878, 3.098, 5.954], [5.985, 7.412, 21.29], [7.798, 5.953, 21.946], [7.814, 2.748, 16.65], [8.532, 6.575, 16.957], [0.77, 4.242, 25.58], [4.277, 5.981, 21.828], [4.272, 4.243, 25.581], [0.771, 9.492, 25.581], [9.523, 1.833, 23.571], [4.083, 8.364, 20.964], [0.883, 8.423, 21.47], [7.771, 9.491, 25.58], [2.299, 5.972, 17.605], [7.792, 9.982, 20.025], [6.626, 1.821, 17.984], [4.273, 9.491, 25.581], [2.548, 7.17, 21.477], [6.022, 9.808, 23.761], [6.02, 1.835, 23.572], [9.523, 9.808, 23.76], [9.474, 5.981, 19.96], [4.718, 1.528, 17.463], [0.656, 4.632, 20.198], [2.521, 8.341, 25.152], [4.268, 7.051, 25.518], [7.737, 8.469, 21.558], [9.522, 3.092, 25.153], [3.104, 4.284, 16.893], [4.272, 5.676, 24.051], [7.774, 4.242, 25.581], [7.774, 7.05, 25.521], [4.273, 1.801, 25.528], [9.491, 7.366, 21.423], [2.521, 4.56, 23.762], [6.265, 8.637, 19.496], [1.31, 7.003, 16.278], [9.522, 4.556, 23.758], [6.022, 3.091, 25.154], [9.522, 8.34, 25.152], [0.806, 0.682, 21.938], [0.772, 7.05, 25.525], [4.273, 0.429, 24.055], [2.516, 7.087, 23.567], [7.697, 0.087, 17.948], [0.772, 1.801, 25.527], [9.264, 9.098, 15.401], [7.854, 4.672, 20.348], [0.704, 9.997, 20.207], [2.524, 1.839, 23.573], [7.79, 0.641, 21.847], [9.506, 2.072, 21.469], [2.522, 3.093, 25.156], [4.202, 6.536, 17.911], [4.384, 3.167, 21.355], [2.574, 2.064, 21.43], [6.023, 4.559, 23.763], [6.023, 7.084, 23.569], [5.949, 1.934, 21.518], [9.489, 8.736, 19.719], [7.678, 3.191, 21.7], [6.109, 0.827, 19.838], [7.773, 0.426, 24.054], [0.771, 5.678, 24.051], [2.355, 3.457, 19.753], [6.35, 6.055, 19.823], [7.772, 1.8, 25.523], [0.773, 0.428, 24.054], [6.511, 3.444, 19.267], [7.774, 5.675, 24.052], [9.525, 7.084, 23.569], [6.022, 8.341, 25.151], [2.523, 9.812, 23.764], [4.25, 0.726, 21.941], [4.153, 9.832, 19.04], [5.874, 4.586, 13.713], [4.436, 4.69, 19.631], [9.606, 5.193, 14.169], [2.307, 7.837, 14.073], [8.468, 0.801, 14.996], [4.203, 6.458, 14.317], [4.48, 0.256, 15.214], [0.76, 5.896, 21.898], [6.74, 7.059, 14.48], [9.595, 0.748, 19.935], [6.317, 1.286, 14.364], [2.156, 6.16, 19.7], [2.319, 0.863, 19.787], [6.23, 7.452, 17.318], [1.674, 5.385, 13.645], [3.486, 4.147, 14.511], [8.831, 7.598, 13.802], [6.573, 2.747, 12.351], [1.586, 9.154, 18.618], [0.22, 1.55, 16.036], [0.37, 3.511, 12.377], [4.886, 9.205, 16.845], [0.758, 3.182, 21.66], [9.459, 3.461, 19.861], [2.007, 2.372, 17.696], [9.291, 4.551, 16.484], [0.699, 4.598, 17.991], [10.167, 8.398, 17.34]]}, "structure_after_r2SCAN": {"cell_angstrom": [10.5, 10.5, 31.0], "elements": "Si O Si O O O O O O Si O O O O Si Si O Si O Si O O O O Si O Si Si O O Si O O Si Si Si O O O Si O Si O O O Si Si Si Si O O O O O O O O O O O Si Si O O Si O O Si O O O O Hf O O O O O O O O O O O Hf Hf Hf O Hf O O O O O Hf Hf O O Hf O Hf O O O Hf O O O O Hf Hf O O Hf O O O O Hf Hf O O Hf Hf O O Hf O O Hf O O O Hf Hf O O O Hf O Hf O Hf O O Pm O Pm O Pm Pm O Pm O O O O O O Pm O Pm Pm Pm O O O O O O Pm Pm O Pm", "tags": "111010101100101011100001100001100000100110101101111001101110001000011100111121222112111212221112212122221211222122212111211211122111122112212222111111111111111111111111111111", "positions_angstrom": [[4.426, 9.778, 11.577], [-0.131, 1.253, 10.605], [5.49, 6.184, 13.366], [9.895, 1.526, 6.347], [6.012, 10.122, 11.858], [2.95, 8.216, 5.625], [5.568, 6.569, 11.775], [3.954, 6.67, 9.05], [2.424, 2.048, 14.724], [10.054, 1.899, 12.09], [7.539, 0.433, 5.578], [5.524, 9.154, 5.55], [1.508, 7.853, 11.813], [8.316, 4.594, 7.99], [7.536, 9.544, 11.648], [4.426, 3.384, 8.873], [4.05, 2.214, 12.691], [7.276, 4.292, 9.223], [2.105, 2.446, 10.586], [0.412, 2.685, 6.89], [1.203, 8.597, 7.536], [1.874, 0.763, 8.514], [1.94, 2.366, 6.474], [7.462, 5.636, 10.143], [6.718, 6.907, 10.688], [10.326, 4.081, 6.325], [7.068, 9.426, 6.02], [8.041, 10.284, 8.62], [0.317, 2.795, 8.519], [4.091, 8.656, 10.52], [1.187, 0.986, 14.585], [9.375, 7.399, 7.57], [2.1, 6.208, 7.119], [9.219, 7.242, 5.953], [4.06, 9.236, 6.279], [2.875, 1.327, 7.324], [1.851, 10.055, 14.868], [3.12, 4.274, 8.544], [8.546, 5.795, 5.628], [0.066, 4.926, 12.718], [8.338, 9.748, 12.998], [1.636, 7.568, 6.346], [7.711, 7.902, 11.52], [5.764, 4.244, 8.519], [7.42, 3.128, 10.309], [3.537, 2.031, 11.187], [8.265, 1.59, 6.455], [4.646, 8.072, 9.147], [0.71, 6.993, 10.754], [4.607, 3.023, 10.448], [7.855, 10.192, 10.202], [0.289, 7.352, 5.42], [3.415, 0.221, 6.28], [10.163, 6.05, 11.592], [3.854, 9.481, 13.028], [9.588, 9.929, 8.284], [6.202, 7.792, 9.443], [3.794, 0.524, 10.783], [8.576, 1.887, 12.74], [7.849, 1.303, 8.034], [10.303, 8.498, 8.334], [2.657, 5.803, 8.594], [1.541, 6.02, 9.743], [7.112, 9.356, 7.652], [8.732, 4.411, 6.446], [4.313, 8.902, 7.831], [8.168, 8.371, 5.419], [1.013, 1.756, 9.551], [0.472, 1.018, 13.125], [10.367, 8.038, 9.856], [4.19, 2.051, 7.97], [7.878, 3.098, 5.954], [5.961, 7.642, 20.445], [7.836, 6.138, 21.038], [7.857, 3.014, 16.263], [8.47, 6.566, 16.208], [0.746, 4.447, 24.681], [4.246, 6.211, 20.949], [4.247, 4.448, 24.682], [0.747, 9.697, 24.682], [9.499, 2.038, 22.672], [4.088, 8.603, 20.213], [0.794, 8.654, 20.747], [7.747, 9.696, 24.681], [2.435, 5.963, 16.825], [7.724, 10.233, 19.178], [6.376, 1.949, 17.026], [4.248, 9.696, 24.682], [2.485, 7.471, 20.566], [5.998, 10.013, 22.862], [5.996, 2.04, 22.672], [9.498, 10.013, 22.861], [9.507, 6.262, 18.986], [4.297, 1.588, 16.91], [0.678, 4.823, 19.387], [2.496, 8.546, 24.252], [4.244, 7.256, 24.619], [7.707, 8.692, 20.729], [9.498, 3.296, 24.254], [3.218, 4.276, 16.141], [4.248, 5.881, 23.152], [7.749, 4.447, 24.682], [7.75, 7.254, 24.622], [4.249, 2.006, 24.629], [9.446, 7.569, 20.577], [2.497, 4.765, 22.863], [6.225, 8.848, 18.698], [1.332, 7.07, 15.678], [9.498, 4.76, 22.859], [5.998, 3.296, 24.255], [9.498, 8.545, 24.253], [0.77, 0.89, 21.074], [0.747, 7.254, 24.626], [4.249, 0.634, 23.156], [2.492, 7.292, 22.668], [7.573, 0.324, 17.108], [0.748, 2.006, 24.628], [9.318, 9.051, 15.356], [7.811, 4.855, 19.454], [0.667, 10.197, 19.412], [2.499, 2.043, 22.674], [7.739, 0.876, 20.951], [9.48, 2.291, 20.579], [2.497, 3.298, 24.256], [4.296, 6.501, 17.193], [4.346, 3.399, 20.703], [2.588, 2.258, 20.588], [5.999, 4.764, 22.864], [5.998, 7.289, 22.67], [5.937, 2.206, 20.583], [9.45, 8.983, 18.948], [7.689, 3.427, 20.849], [6.032, 1.003, 18.951], [7.749, 0.631, 23.154], [0.747, 5.883, 23.152], [2.431, 3.673, 19.014], [6.356, 6.273, 18.966], [7.748, 2.005, 24.624], [0.749, 0.633, 23.155], [6.301, 3.54, 18.607], [7.75, 5.88, 23.152], [9.501, 7.289, 22.67], [5.997, 8.546, 24.252], [2.499, 10.017, 22.865], [4.221, 0.922, 21.006], [4.079, 10.032, 18.343], [5.708, 4.558, 13.399], [4.422, 4.922, 19.03], [9.425, 5.151, 13.854], [2.322, 7.959, 13.792], [8.52, 0.68, 14.953], [3.992, 6.391, 13.939], [4.292, 0.435, 14.821], [0.72, 6.116, 21.014], [6.503, 7.07, 14.263], [9.557, 0.97, 19.061], [6.294, 1.501, 14.887], [2.198, 6.298, 18.879], [2.228, 1.051, 18.934], [6.144, 7.565, 16.7], [1.528, 5.214, 13.323], [3.357, 4.085, 13.936], [8.681, 7.477, 13.893], [6.529, 2.699, 12.318], [1.731, 9.049, 18.167], [0.142, 1.571, 15.708], [0.037, 3.444, 12.075], [4.723, 9.279, 16.273], [0.721, 3.378, 20.809], [9.444, 3.717, 18.981], [2.075, 2.482, 17.058], [9.353, 4.515, 16.037], [0.809, 4.676, 17.233], [10.192, 7.973, 17.028]]}, "notes_on_the_results": {"known_limit": "Where our DFT code holds a lanthanide's 4f shell in the core, it uses pslibrary's PAW files with an added f projector. That projector was set by agreement with VASP, so a repeat in VASP isn't wholly independent. "}, "run_times": ["melt and quench of 2 cells with the learned potential PET-MAD, 64 runs (174 atoms): 4,081 to 6,000 s each on 4 vCPUs (AMD EPYC).", "r²SCAN relaxation in our DFT code, 128 runs (174 atoms): 169 to 997 s each on 16 vCPUs (AMD EPYC, Intel Xeon).", "HSE06 single point in our DFT code, 4 runs (174 atoms): 548 to 1,548 s each on 16 vCPUs (AMD EPYC, Intel Xeon)."]}